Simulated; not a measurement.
{"formula": "SiB3", "space_group": "Imma", "property": "Seebeck coefficient against doping and temperature", "of": {"carriers": "electrons"}, "method": {"name": "Boltzmann equation at a constant relaxation time, on HSE06's bands with spin–orbit coupling, as our own script fitted them to its levels and r²SCAN's", "program": "The DFT code and BoltzTraP2 26.3.1", "known_error": "In our only tests with gaps over 1 eV in r²SCAN, on three oxides and TiCoSb, whose gaps reach 2.2 eV, it fell short of all 14 measured coefficients, typically by a third."}, "notes": ["BoltzTraP2 interpolated the bands from 196 k-points that symmetry leaves distinct, and misses further points near the edges by about 3 meV.", "Each mass is that of one parabolic band with as many electrons and the same conductivity or Seebeck coefficient.", "The values without an axis are for grains of all orientations side by side.", "While one sign of carrier conducts, the coefficient depends on how the relaxation time changes with energy, and not on its length. The second set of values has scattering in proportion to the density of states, which in doped crystals missed measurements by more, nearly always falling short, and sometimes had the wrong sign.", "The highest power factor is sought among the dopings of 10¹⁷ to 10²¹ per cm³ that give the coefficient the carriers' own sign, and leave the Fermi level within 0.5 eV of the gap.", "Doping only moves the Fermi level in the static crystal's bands, which is crude at 10²¹ per cm³. Phonon drag and polarons are left out, and whether the crystal can be so doped or so heated isn't calculated.", "The remaining notes are on the crystal's structure and ground state.", "The gap in r²SCAN is typically 20 to 30% too narrow, by our tests."], "caution": "Some of these results are doubtful; see the notes after them.", "structure": {"cell": {"a": 8.364, "b": 12.555, "c": 6.205}, "sites": [["Si", "8h", 0, 0.1546, 0.0025], ["Si", "8i", 0.2315, 0.25, 0.5637], ["B", "8h", 0, 0.0691, 0.7287], ["B", "8h", 0, 0.0744, 0.2764], ["B", "16j", 0.1107, 0.1126, 0.5027], ["B", "16j", 0.1749, 0.0016, 0.3447]], "relaxed_in": "r²SCAN", "starting_structure": "a calculated one from the Materials Project"}, "values": {"net_doping_per_cm3": [1e+18, 1e+19, 1e+20, 1e+21], "seebeck_coefficient_microvolt_per_K": {"300 K": [-519, -323, -148, -34], "600 K": [-613, -415, -224, -63], "900 K": [-660, -462, -267, -85]}, "seebeck_coefficient_with_scattering_by_density_of_states_microvolt_per_K": {"300 K": [-453, -259, -98, -33], "600 K": [-568, -372, -192, -58], "900 K": [-632, -435, -245, -74]}, "seebeck_coefficient_by_axis_microvolt_per_K": {"a": {"300 K": [-538, -343, -170, -37], "600 K": [-637, -439, -246, -66], "900 K": [-678, -480, -283, -87]}, "b": {"300 K": [-505, -309, -130, -34], "600 K": [-593, -396, -206, -62], "900 K": [-644, -446, -252, -84]}, "c": {"300 K": [-534, -338, -163, -31], "600 K": [-626, -429, -235, -61], "900 K": [-668, -470, -273, -84]}}, "conductivity_over_relaxation_time_1e18_per_ohm_m_s": {"300 K": [0.041, 0.41, 3.8, 32], "600 K": [0.036, 0.35, 3.4, 32], "900 K": [0.034, 0.33, 3.3, 31]}, "conductivity_over_relaxation_time_by_axis_1e18_per_ohm_m_s": {"a": {"300 K": [0.023, 0.23, 2.3, 27], "600 K": [0.024, 0.24, 2.4, 27], "900 K": [0.025, 0.25, 2.5, 27]}, "b": {"300 K": [0.069, 0.68, 5.8, 36], "600 K": [0.051, 0.51, 4.7, 36], "900 K": [0.044, 0.44, 4.2, 36]}, "c": {"300 K": [0.033, 0.33, 3.2, 31], "600 K": [0.032, 0.32, 3.2, 31], "900 K": [0.032, 0.32, 3.1, 31]}}, "fermi_level_above_the_conduction_band_bottom_eV": {"300 K": [-0.09, -0.03, 0.05, 0.27], "600 K": [-0.24, -0.12, 0.01, 0.27], "900 K": [-0.41, -0.23, -0.04, 0.27]}, "conductivity_mass_in_electron_masses": {"300 K": [0.68, 0.69, 0.75, 0.89], "600 K": [0.79, 0.79, 0.82, 0.89], "900 K": [0.84, 0.84, 0.86, 0.9]}, "seebeck_mass_in_electron_masses": {"300 K": [1.2, 1.2, 1.3, 1.1], "600 K": [1.3, 1.3, 1.3, 1.1], "900 K": [1.2, 1.2, 1.2, 0.99]}, "highest_power_factor_over_relaxation_time_1e10_W_per_m_K2_s": {"300 K": 8.2, "600 K": 20, "900 K": 31}, "doping_at_that_power_factor_per_cm3": {"300 K": 1e+20, "600 K": 3e+20, "900 K": 4e+20}, "seebeck_coefficient_at_that_power_factor_microvolt_per_K": {"300 K": -138, "600 K": -154, "900 K": -161}, "gap_of_these_bands_eV": 2.17}, "ground_state": {"method": "r²SCAN", "program": "dft", "energy_above_hull_meV_per_atom": 0, "magnetic_order": "none"}, "notes_on_the_results": {"notes": ["The bands are r²SCAN's, corrected by a fit to HSE06's own levels at 60 k-points. Near the edges the fit misses a point that is left out of it by about 19 meV, on average.", "The bands have a gap of 2.17 eV, against a gap of 1.54 eV in r²SCAN with spin–orbit coupling.", "Within 0.3 eV of their bottom, the conduction bands have minima at a point near k = (0, 0.39, 0) (2 valleys). Here k is in the reciprocal axes of the conventional cell. Near the valence band's top the fit misses one of HSE06's own levels by 46 meV. Valleys with a barrier of under 15 meV between them count as one."]}, "run_times": {"this_property": ["r²SCAN+SOC single point with band energies, 5 runs (32 atoms, 32 k-points): from 20 s (bands at 6 k-points) to 2.9 min (bands at 111 k-points) on 16 vCPUs (AMD EPYC), summing to 7.0 min.", "Gaussian-process model of a hybrid's correction to the bands, 5 runs: 1 to 2 s each on 4 vCPUs (AMD EPYC), summing to 8 s.", "HSE06+SOC single point with band energies, 4 runs (32 atoms, 16 k-points, light settings): from 9.7 min (bands at 12 k-points) to 18 min (bands at 18 k-points) on 16 vCPUs, summing to 57 min.", "BoltzTraP2, band interpolation and Boltzmann transport (32 atoms, 13 bands, 196 irreducible k-points): 5 s on 4 vCPUs (AMD EPYC).", "BoltzTraP2, band interpolation and search for valleys (32 atoms, 13 bands, 196 irreducible k-points): 3 s on 4 vCPUs (AMD EPYC).", "Together these used 17 vCPU-hours."]}}